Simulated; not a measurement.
{"property": "adsorption energy", "adsorbate": "NH3", "adsorbate_name": "ammonia", "adsorbate_formula": "H3N", "surface": "Ru(0001), with a quarter layer of O in hcp hollows (2×2)", "series": ["Adsorption of the hydrides of C, N, O and F on Ru(0001), with a quarter layer of O in hcp hollows (2×2), changing the element", "Adsorption of the hydrides of group 15 on Ru(0001), with a quarter layer of O in hcp hollows (2×2), changing the element", "Adsorption of ammonia and the methylamines on Ru(0001), with a quarter layer of O in hcp hollows (2×2), changing the number of methyl groups", "Adsorption of ammonia and the primary amines, RNH2, on Ru(0001), with a quarter layer of O in hcp hollows (2×2), changing the group R", "Adsorption of NHx on Ru(0001), with a quarter layer of O in hcp hollows (2×2), changing the number of H", "Adsorption of NH3 on metals with adsorbed O, changing the metal, with its usual cover of O", "Adsorption of NH3 on the metals, nitrides and oxides that meet in selective deposition, changing the surface", "Adsorption of NH3 on Ru(0001), changing how the surface is ended"], "definition": "The energy of the slab with one adsorbate, less those of the relaxed clean slab and the free adsorbate, so that a negative one means binding. It has no zero-point, thermal or spin–orbit term.", "method": "Plane-wave PAW DFT, with a dipole correction and Gaussian smearing of 0.2 eV, extrapolated to none. r²SCAN+rVV10 relaxed the slabs at a cutoff of 570 eV with a shifted 2×2 mesh, and their energies are single points with a shifted 3×3 mesh. rev-vdW-DF2, vdW-DF2 and RPBE each relaxed the lowest structure and its references again, with no search of its own (so a looser form may be lower in it) and with the slab scaled to its own lattice, at 510 eV (570 for vdW-DF2). The free adsorbate is in a box, at Γ with 0.01 eV of smearing. The DFT code's cutoffs are the middle of a smooth edge, and its single points have its search for lower electronic states. The slab's runs have no spin.", "slab": "The slab was cut from the bulk crystal, with 4 atomic layers. The lowest 2 are held at the bulk's places. Its cell has 64 Ru and 4 O, and one adsorbate on one side, which is 0.99 per nm².", "search": "The learned potential PET-MAD with D3 and another learned potential proposed poses from 208 starts and 48 further moves. DFT took a few steps in 10 trials, and went on to relax 2. The search was for the whole molecule, and didn't look for its reactions, whose products may lie much lower. Starts were put in contact, so a barrier may lie between the gas and a structure here.", "known_errors": "This sort of face wasn't checked against measurements. On others r²SCAN+rVV10 mostly bound small adsorbates too strongly, with mean errors of 23% for atoms, radicals and CO on bare metals, 31% for other molecules there and 41% on bare conducting compounds. Against the RPA on its own structures, on Cu, Ru, Mo and TiN, r²SCAN+rVV10 bound molecules more strongly by 0.42 eV on average (44%, in 38 cases), and atoms and radicals by 0.45 eV (12%, in 17). rev-vdW-DF2 did so by 21% and 13%. In 70 random cases, two searches that were at least as thorough as this one differed by over 0.05 eV in five (by up to 1.2 eV, or about 50%), and in a sixth only one of them found a minimum with the molecule whole. So a lower structure is missed in a few per cent or more. In 25 cases, 1.3 to 2 times the area moved the energy by 0.02 eV on average (1%), and 0.19 at most. On ten metallic faces two more held layers moved CO's and O's energies by 0.06 eV on average (2%), and by 0.13 at most.", "adsorption_energy_eV": {"r²SCAN+rVV10": -1.65, "rev-vdW-DF2": -1.51, "vdW-DF2": -1.2, "RPBE": -0.92}, "agreement": "The 4 functionals agree on the sign. They span 0.73 eV, or 44% of r²SCAN+rVV10's value.", "log10_of_the_desorption_rate_per_s": {"about": "Only an estimate, which takes the binding energy for the barrier. Its prefactor of 1e15 per second is assumed, and could be off by two or three powers of ten. Each 0.1 eV of error in the energy is about another, and r²SCAN+rVV10 mostly binds too strongly, so the true rate is probably higher, and may lie outside the range. A reaction may come first.", "150 °C": {"r²SCAN+rVV10": -5, "range_over_the_functionals": [-5, 4]}, "300 °C": {"r²SCAN+rVV10": 0, "range_over_the_functionals": [0, 7]}}, "in_r²SCAN+rVV10": {"geometry": {"about": "A bond here is a distance within 0.4 Å of the sum of two covalent radii, or 0.3 Å with H.", "binding": "Its N is bonded to 1 Ru of the surface.", "bonds_to_the_surface": {"adsorbate N (which had bonds to 3 H) to surface Ru": {"ang": [2.18], "bond_index_ICOBI": [0.35]}}, "height_of_its_lowest_N_over_the_outermost_O_ang": 0.98, "its_most_changed_bonds_free_and_adsorbed_ang": {"N–H": [[1.013, 1.018], [1.013, 1.017], [1.013, 1.017]]}, "angles_free_and_adsorbed_deg": {"at its bonded N": [[106.4, 106.5, 106.5], [108.6, 108.6, 108.7]]}, "largest_move_in_the_slab_but_for_H_ang": {"Ru": 0.04}, "shortest_distance_to_its_periodic_images_ang": 9.13}, "parts_of_the_energy_eV": {"straining_the_slab": 0.04, "straining_the_adsorbate": 0.01, "joining_the_two_in_those_shapes": -1.7}, "rVV10's_term_within_the_whole_eV": -0.21, "bader_charges_e": {"net_on_the_adsorbate's_atoms": 0.17, "at_its_closest_bonds_before_and_after": {"adsorbate N (which had bonds to 3 H)": [-1.05, -1.09], "surface Ru": [-0.01, 0.15]}}, "dipole_of_the_free_adsorbate_debye": 1.5, "work_function_clean_and_covered_eV": [5.29, 4.45], "d_band_centre_of_the_clean_site_from_the_fermi_level_eV": {"Ru": -1.64}, "vibrations": {"about": "Harmonic and unscaled. The slab is fixed. Modes against the surface are rough, and those under 100 cm⁻¹ aren't listed.", "free_per_cm": [3594, 3594, 3467, 1668, 1667, 1039], "adsorbed_per_cm": [3522, 3519, 3400, 1635, 1634, 1211, 662, 659, 369, 229, 139, 138], "change_of_zero_point_energy_on_adsorption_eV": 0.13}, "structure": {"about": "In Å, from the slab's nearest atom, with z along the outward normal.", "cell_ang": [[10.788, 0.0, 0.0], [-5.394, 9.343, 0.0], [0.0, 0.0, 24.0]], "adsorbate": ["N 0.00 0.01 2.18", "H -0.83 -0.47 2.54", "H 0.00 0.96 2.53", "H 0.83 -0.47 2.54"], "nearest_atoms_of_the_slab": ["Ru 0.00 0.00 0.00", "O 0.01 3.09 1.20", "O -2.67 -1.55 1.20", "O 2.68 -1.55 1.20", "Ru -1.43 2.30 0.04", "Ru 1.44 2.30 0.05", "Ru -2.71 0.09 0.04", "Ru 2.71 0.09 0.04", "Ru -1.27 -2.40 0.05", "Ru 1.28 -2.39 0.04"]}}, "as_the_other_functionals_relaxed_it": {"rev-vdW-DF2": {"lattice_longer_by_percent": 0.5, "bond_from_its_N_to_Ru_ang": 2.19}, "vdW-DF2": {"lattice_longer_by_percent": 3.6, "bond_from_its_N_to_Ru_ang": 2.28}, "RPBE": {"lattice_longer_by_percent": 1.4, "bond_from_its_N_to_Ru_ang": 2.24}}, "orbital_levels_from_the_vacuum_eV": {"about": "An empty level within 1.2 eV of the vacuum is left out.", "r²SCAN+rVV10": {"free_adsorbate": {"highest_filled": -6.49}}}, "runs_below": "They are those on the slab with its adsorbate, and any that ran out of memory. The references' had like inputs, and are left out with their warnings. The first steps were stopped after six on purpose, which the DFT code can call a failure.", "run_times": ["relaxations with a learned potential, and not DFT (72 atoms): 10 s on one shared H100.", "search for poses with the learned potential PET-MAD-S 1.6.0 and D3 (72 atoms): 669 s on 16 vCPUs (AMD EPYC).", "r²SCAN+rVV10 first steps from several poses in the DFT code, 3 runs (72 atoms): 402 to 702 s each on 8 vCPUs (AMD EPYC).", "r²SCAN+rVV10 relaxation (72 atoms): 174 s on 8 vCPUs (AMD EPYC).", "r²SCAN+rVV10 forces at displaced structures, for vibrations, in the DFT code (72 atoms): 1,372 s on 8 vCPUs (AMD EPYC).", "r²SCAN+rVV10 single point (72 atoms): 813 s on 8 vCPUs (AMD EPYC).", "rev-vdW-DF2 relaxation (72 atoms): 139 s on 8 vCPUs (AMD EPYC).", "rev-vdW-DF2 single point (72 atoms): 129 s on 8 vCPUs (AMD EPYC).", "vdW-DF2 relaxation (72 atoms): 182 s on 8 vCPUs (AMD EPYC).", "vdW-DF2 single point (72 atoms): 108 s on 8 vCPUs (AMD EPYC).", "RPBE relaxation (72 atoms): 147 s on 8 vCPUs (AMD EPYC).", "RPBE single point (72 atoms): 84 s on 8 vCPUs (AMD EPYC)."]}